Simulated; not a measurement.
{"formula": "TlRuO3", "space_group": "R-3", "property": "refractive index and optical absorption", "method": {"name": "r²SCAN+rVV10 by independent particles, moved to HSE06's gap, without excitons, local fields, phonons or spin–orbit coupling", "program": "dft", "known_error": "We have no test on magnets, and in our tests on 54 other crystals with direct gaps over 1.2 eV, it missed the refractive index measured below the gap by 3% on average."}, "notes": ["Spin–orbit coupling, which is left out, may change the gap and this spectrum.", "The onsets share the error of HSE06's gap. In our one test on a magnet of a 4d or 5d metal HSE06's gap was about 2 eV wider than the measured one, and in 44 magnetic insulators of 3d metals it missed by 0.7 eV on average.", "The remaining notes are on the crystal's structure and ground state.", "Without a U, the gap in r²SCAN+rVV10 of a compound with moments on an open d shell can be several times too narrow.", "The magnetic orders were compared without spin–orbit coupling, which is strong on Ru, and can change which is lowest.", "r²SCAN+rVV10 can choose the wrong magnetic order, or give one to a crystal that really has none."], "caution": "Some of these results are doubtful; see the notes after them.", "structure": {"cell": {"a": 5.26, "c": 19.741}, "sites": [["Tl", "6c", 0, 0, 0.1251], ["Ru", "6c", 0, 0, 0.3335], ["O", "18f", 0.0002, 0.3848, 0.9466]], "relaxed_in": "r²SCAN+rVV10", "starting_structure": "a calculated one from the Alexandria database"}, "values": {"refractive_index_at_long_wavelengths": 3.17, "electronic_permittivity": 10.1, "refractive_index_at_589_nm": 2.49, "refractive_index_at_589_nm_by_polarisation": {"across c": 2.57, "along c": 2.92}, "birefringence_at_long_wavelengths": 0.431, "birefringence_at_589_nm": 0.353, "abbe_number": null, "onset_of_direct_absorption_at_1_per_μm_eV": 1.19, "onset_above_band_gap_eV": 0.2, "onset_of_direct_absorption_at_10_per_μm_eV": 1.63, "direct_absorption_at_589_nm_per_μm": 63, "efficiency_of_an_ideal_solar_cell_0.5_μm_thick_by_direct_absorption_percent": 25.8}, "ground_state": {"method": "r²SCAN+rVV10", "program": "dft", "energy_above_hull_meV_per_atom": 27, "magnetic_order": "antiferromagnetic"}, "notes_on_the_results": {"notes": ["Every transition is moved up by 0.41 eV, which makes the least direct gap 1.12 eV, as in HSE06. The band gap in HSE06 is 0.99 eV, and without phonons nothing is absorbed between the two.", "The transition across r²SCAN+rVV10's least direct gap, at Γ, is weak: its Kane energy 2|p|²/m is 0.14 eV, as a mean over polarisations (0.22 across c and 0.00 along c). That is summed over the 2 transitions within about 0.03 eV of the lowest. The first transition at that point whose mean Kane energy is 1 eV or more lies 2.54 eV higher.", "Some polarisation reaches 1 per μm at 1.17 eV, and at 1.30 eV all of them do, a spread of 0.13 eV. By axis, it is first reached at 1.17 eV across c and 1.30 eV along c.", "Up to 8 eV, the mean ε₂, smoothed by 0.1 eV, has peaks of 19 at 2.0 eV, 5.6 at 3.9 eV and 7.2 at 5.9 eV.", "Light of 589 nm lies above the direct gap, so the index there is the real part of a complex one, which we haven't tested and which can change fast with the wavelength. The mean index doesn't rise from 656 nm to 486, where it is 4.52 and 1.93, so it has no Abbe number.", "Sunlight (AM1.5G) offers 49.0 mA/cm² above the band gap of 0.99 eV, of which a film 500 nm thick on a mirror, with no reflection at its front, absorbs 40.5 by direct transitions. With only the radiative loss of a perfect absorber with that gap, a film's efficiency would be 25.8%.", "In a magnet one shift for all transitions is crude, and those within an ion's own shell, which colour many such crystals, are missing. Local fields would lower the index and the absorption most for light polarised perpendicular to its layers. In our tests on four layered semiconductors, that index less the one within the layers was 0.2 to 0.6 too high, so a large birefringence may be half the real one, and a small one many times too small or of the wrong sign. With Tl, spin–orbit coupling could lower the edge by anything from almost nothing to about 1.2 eV, and no value from this spectrum is corrected for that. If p, d or f levels of Tl form a band edge, spin–orbit coupling mixes them, which can brighten a weak or forbidden transition, though not one that parity forbids, and can shrink the spread between polarisations.", "HSE06 can hold up moments and open a false gap in a compound of a 4d or 5d metal that is really a metal, as many ruthenates and molybdates are.", "The remaining notes are on the crystal's structure and ground state.", "Learned potentials relaxed some other structures of this formula and put them higher, and DFT didn't calculate them, so one may still be lower."]}, "run_times": {"this_property": ["HSE06 single point with band energies (10 atoms, 48 k-points, bands at 10 k-points, spin-polarised): 98 s on 16 vCPUs (Intel Xeon).", "PBEsol+U single point (10 atoms, 18 k-points, spin-polarised): 4 s on 4 vCPUs (Intel Xeon).", "HSE06 single point (10 atoms, 48 k-points, spin-polarised): 40 s on 16 vCPUs (Intel Xeon).", "r²SCAN+rVV10 single point with independent-particle optics (10 atoms, 245 k-points, 91 bands, k·p interpolation between the k-points, spin-polarised): 72 s on 16 vCPUs (Intel Xeon).", "r²SCAN+rVV10 single point with independent-particle optics (10 atoms, 245 k-points, 1 k-point for the optics, 24 empty bands, spin-polarised): 32 s on 16 vCPUs (AMD EPYC).", "Together these used 65 vCPU-minutes."]}}